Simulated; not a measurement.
{"fragment": "Cl", "formula": "Cl", "covered_by": "Cl*, 14 in the cell, or 10.3 a nm²", "face": "C54-TiSi₂(111)", "about": "Part of a network of reactions for the thermal atomic layer deposition of TiSi2 on itself. The slab was cut from the crystal at rev-vdW-DF2's lattice (a = 4.805, b = 8.267, c = 8.541 Å), and is 6.9 Å thick, with its lowest 42% of atoms held and Si outermost. In rev-vdW-DF2 it had the lowest surface energy of 26 endings of 9 low-index faces that aren't polar, each in its smallest cell, at chemical potentials midway between those of the film's equilibria with its two neighbouring solids. In rev-vdW-DF2's tests of this slab with Cl, CO and an adatom, a finer k-mesh than the energies' moved an energy of adsorption by up to 0.01 eV (1.1%), a wider cell (where the site was the same) by 0.006 eV (0.5%), and more held layers by 0.04 eV (3.5%), where the percentages are of those energies' mean size. The film is taken to be this form of the crystal, though it may grow in another, or be amorphous.", "method": "Plane-wave PAW DFT in our DFT code. rev-vdW-DF2 made the structures and vibrations, from starts that learned potentials proposed, and r²SCAN+rVV10, optB88-vdW and RPBE are single points on those structures. optB88-vdW is close kin to rev-vdW-DF2, so their agreement shows little. RPBE has no dispersion, so it binds large fragments too weakly, to the slab and to each other. A star marks what is adsorbed. Energies are electronic, with no zero-point energy unless they say so. PET-MAD ran with D3 dispersion. The slab is Ti24Si48, with its lowest 30 atoms held, in a cell of 1.36 nm² by 22.5 Å, with a dipole correction. Its k-mesh is 2×2 shifted for structures and 3×3 for energies, which are extrapolated from a Gaussian smearing of 0.2 eV. Each energy had a search for lower electronic states. rev-vdW-DF2's also tested for a magnet, and the other methods have spin only where it found one. In a bond or a structure the slab's atoms are marked (s) and the layer's (l), and z is from the slab's highest atom under the layer alone. Atoms count as bonded within 1.22 times the sum of their covalent radii plus 0.1 Å, and hollows of different stacking aren't told apart. Wavenumbers are with the slab held still, so by the reduced mass the stretch of a bond to one of its atoms is too low, by up to about half where that atom is much the lighter. The layer is held still too, so the stretch of a heavy atom's bond to one of its light atoms can be several times too low. The layer's copies are spectators, and whatever the equation names is added to them. Every structure has that same count, which stay whole on the slab but are arranged anew, and its energy is taken against the layer alone, as its own search arranged it, which needn't be the lowest way. What is added can squeeze the spectators into the rest of a small cell, which can cost more than on a wide face at this coverage. Only a metal atom that is added, bare or in a complex, may bond to spectators, and not if one of its ligands is their like. Any other bond to one counts as another species, and so as another step. Whether such a layer would form, or last at a process's temperature, isn't tested here.", "the_layer_alone_in_rev-vdW-DF2": {"copies_by_their_bonds": {"Cl to 1 Si and 1 Ti": 6, "Cl to 1 Si": 6, "Cl to 1 Si and 2 Ti": 2}, "it_rebuilds_the_face": "It moves atoms of the slab by up to about 1.6 Å."}, "known_errors": ["Against 9 binding energies of H, O and small molecules on Ru, Rh and Ir, derived from measurements, the mean absolute error was 0.33 eV (29% of the mean size) in rev-vdW-DF2, 0.49 (43%) in r²SCAN+rVV10, 0.33 (29%) in optB88-vdW and 0.29 (25%) in RPBE. In rev-vdW-DF2, all of them were too strong. RPBE's error is mostly that of NH₃ and two alkanes, which it binds too weakly or not at all. In rev-vdW-DF2, 7 differences between them of over 0.2 eV (0.61 on average) were 25% off, and 100% had the right sign. So rev-vdW-DF2 missed our pass mark (0.2 eV and 25%, with differences under 50% off and 85% right in sign). Trends between faces are barely tested. No measured case had a halogen, a precursor or a large ligand, or was on Mo or a compound.", "That check is of clean faces. Among spectators only two values were checked, water's binding among O on Ru and CO's barrier to burning among O on Rh (with 0.44 of a layer, against the measured 0.5), and the mean absolute error was 0.18 eV (20% of the mean size) in rev-vdW-DF2, 0.33 (37%) in r²SCAN+rVV10, 0.18 (21%) in optB88-vdW and 0.27 (30%) in RPBE. These are too few for a pass.", "A lower arrangement may exist. A fragment that is no step's reactant has seldom had such a start.", "Of 161 random states and tops on covered faces, a search twice as long from another seed found one lower by over 0.1 eV for 29 (18%), by 1.12 eV at most, and only a higher one for 25. It found one for 1 of the 2 that had none.", "In 14 random cases with no spin in the narrower cells, VASP's r²SCAN+rVV10 gave the saddles' heights over their two ends within 0.008 eV of this program's on average (1.0% of their mean size), and 0.04 eV at worst."], "search": "The learned potential PET-MAD relaxed 68 starts, and then 32 changes to the lowest. Some were set aside, as one of the slab's atoms left its site (6 starts). Another learned potential relaxed the lowest again. DFT relaxed 5 of the proposed structures.", "reaction": "Cl(g) → Cl*", "its_energy_eV": {"covered": {"rev-vdW-DF2": -2.91, "r²SCAN+rVV10": -3.01, "optB88-vdW": -2.87, "RPBE": -2.12, "range": "0.89 eV, 33% of their mean size (0.14 eV without RPBE)", "signs": "agree"}, "clean": {"rev-vdW-DF2": -3.3, "r²SCAN+rVV10": -3.32, "optB88-vdW": -3.25, "RPBE": -2.87}}, "rise_from_the_clean_face_eV": {"rev-vdW-DF2": 0.39, "r²SCAN+rVV10": 0.31, "optB88-vdW": 0.39, "RPBE": 0.74, "range": "0.43 eV, 94% of their mean size (0.08 eV without RPBE)", "signs": "agree"}, "in_rev-vdW-DF2": {"bonded": "Cl to 1 Si and 1 Ti", "bonded_on_the_clean_face": "Cl to 1 Si and 1 Ti", "bonds_to_the_slab_Å": {"Cl1–Si(s)": [2.15], "Cl1–Ti(s)": [2.67]}, "bader_charge_e": -0.67, "work_function_eV": {"the_layer_alone": 5.49, "with_it": 5.49}, "wavenumbers_cm-1": "138 186 289", "to_the_nearest_spectators_Å": ["Cl1–Cl(l) 3.07", "Cl1–Cl(l) 3.14", "Cl1–Cl(l) 3.27"], "structure_Å": "Cl1 0.00 0.00 0.97; Ti(s) -0.86 -0.12 -1.56; Si(s) 1.06 1.29 -0.39; Cl(l) -2.87 -0.10 -0.12; Cl(l) 2.69 -1.62 1.05; Cl(l) -1.71 2.77 1.28"}, "notes_on_the_results": {"doubts": ["Cl*, with the layer, moves an atom of the slab by about 2.07 Å, so it doesn't simply lie on the face as that was cut."]}, "run_times": ["a search for a fragment's layers with the learned potential PET-MAD (96 atoms): 2,036 s on 16 vCPUs (AMD EPYC).", "anneals by molecular dynamics, and relaxations with a learned potential, and not DFT (86 atoms): 77 s on one shared H100.", "relaxations with a learned potential, and not DFT, 2 runs (86 to 87 atoms): 1 to 2 s each on one shared H100.", "rev-vdW-DF2 relaxation of a slab in our DFT code, 10 runs (86 to 87 atoms): 57 to 212 s each on 16 vCPUs (AMD EPYC, Intel Xeon).", "rev-vdW-DF2 single point on a slab in our DFT code, with a search for lower electronic states, 5 runs (86 to 87 atoms): 19 to 495 s each on 16 vCPUs (AMD EPYC, Intel Xeon).", "a search for a fragment's poses with the learned potential PET-MAD (73 atoms): 40 s on 16 vCPUs (AMD EPYC).", "a search for a fragment's poses among spectators with the learned potential PET-MAD (87 atoms): 908 s on 16 vCPUs (Intel Xeon).", "r²SCAN+rVV10 single point on a slab in our DFT code, with a search for lower electronic states, 3 runs (86 to 87 atoms): 98 to 180 s each on 16 vCPUs (AMD EPYC).", "optB88-vdW single point on a slab in our DFT code, with a search for lower electronic states, 3 runs (86 to 87 atoms): 42 to 46 s each on 16 vCPUs (AMD EPYC).", "RPBE single point on a slab in our DFT code, with a search for lower electronic states, 3 runs (86 to 87 atoms): 31 to 88 s each on 16 vCPUs (AMD EPYC, Intel Xeon).", "rev-vdW-DF2 force constants of an adsorbate by finite differences in our DFT code (87 atoms): 144 s on 16 vCPUs (Intel Xeon)."]}